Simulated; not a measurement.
{"formula": "GaHfMoO6", "space_group": "P4_2nm", "property": "electric field gradients and quadrupole couplings", "method": {"name": "r²SCAN+U (U = 2.7 eV on Mo)", "program": "dft", "known_error": "In our tests on 74 crystals, none a known magnet or with a U, 83 quadrupole couplings lay typically 10% from the measured ones, but small ones can be far off, and in four salts with nearly degenerate d orbitals Fe's Mössbauer splittings were mostly 1.6 to 3 times too large."}, "notes": ["The gradients are for atoms at rest. Vzz is the tensor's principal value of largest size. A coupling is the size of eQVzz/h, for the isotope's tabulated quadrupole moment Q (Stone, IAEA, INDC(NDS)-0833, 2021). A site's number counts its element's sites in the structure's order.", "Spin–orbit coupling is left out, which can move the gradients at and beside Hf. In our tests it moved some heavy elements' by next to nothing, and Bi's in Bi₂Se₃ by over half.", "The gradients are those of the magnetic state, whose order, uneven filling of the orbitals or slight distortion can give a site a gradient or an asymmetry that the structure's symmetry forbids. Where it makes a site's atoms differ, the largest is given. An NQR line leaves out the hyperfine field of that order, which would split it.", "The remaining notes are on the crystal's structure and ground state.", "The gap in r²SCAN+U may be too narrow, but a U on Mo or W can also open a gap in a crystal that is really a metal.", "r²SCAN+U can choose the wrong magnetic order, or give one to a crystal that really has none.", "A U can give moments to a compound with one d electron that really has none, as it does the metal SrVO₃, and VO₂, whose ions really pair."], "caution": "Some of these results are doubtful; see the notes after them.", "values": {"sites": {"Ga": {"Vzz_1e21_V_per_m2": 2.98, "asymmetry": 0.86, "Vzz_axis": "at right angles to c", "isotope": "69Ga", "quadrupole_coupling_size_MHz": 12.3, "highest_NQR_line_MHz": 6.89}, "Hf": {"Vzz_1e21_V_per_m2": 20.1, "asymmetry": 0.46, "isotope": "177Hf", "quadrupole_coupling_size_MHz": 1641, "highest_NQR_line_MHz": 344}, "Mo": {"Vzz_1e21_V_per_m2": 7.36, "asymmetry": 0.74, "isotope": "95Mo", "quadrupole_coupling_size_MHz": 3.91, "highest_NQR_line_MHz": 1.08}, "O1": {"Vzz_1e21_V_per_m2": 3.5, "asymmetry": 0.45, "isotope": "17O", "quadrupole_coupling_size_MHz": 2.16, "highest_NQR_line_MHz": 0.626}, "O2": {"Vzz_1e21_V_per_m2": 5.44, "asymmetry": 0.47, "isotope": "17O", "quadrupole_coupling_size_MHz": 3.37, "highest_NQR_line_MHz": 0.971}, "O3": {"Vzz_1e21_V_per_m2": 3.69, "asymmetry": 0.76, "isotope": "17O", "quadrupole_coupling_size_MHz": 2.28, "highest_NQR_line_MHz": 0.629}}}, "structure": {"cell": {"a": 4.652, "c": 9.336}, "sites": [["Ga", "2a", 0, 0, 0], ["Hf", "2a", 0, 0, 0.3377], ["Mo", "2a", 0, 0, 0.6685], ["O", "4c", 0.188, 0.188, 0.8335], ["O", "4c", 0.2017, 0.2017, 0.5045], ["O", "4c", 0.2075, 0.2075, 0.1618]], "relaxed_in": "r²SCAN+U (U = 2.7 eV on Mo)", "starting_structure": "a calculated one from the Alexandria database"}, "ground_state": {"method": "r²SCAN+U", "program": "dft", "energy_above_hull_meV_per_atom": 49, "magnetic_order": "antiferromagnetic"}, "notes_on_the_results": {"notes": ["By Löwdin's projections, Ga's p orbital along the axis of Vzz holds 0.41 electrons, and the two across it 0.45 each on average. These counts move charge from anions to cations, so they compare only between sites with like neighbours, and to about 0.03 electron. In our tests an imbalance of under 0.2 electron followed the gradient poorly.", "Where the asymmetry is near 1, Vzz's sign and axis say little.", "The remaining notes are on the crystal's structure and ground state.", "The electrons with a U may settle in several states, and this is the lowest that a search found in this cell."]}, "run_times": {"this_property": ["r²SCAN+U single point with electric field gradients (18 atoms, 192 k-points, spin-polarised): 42 s on 16 vCPUs (AMD EPYC).", "r²SCAN+U single point (18 atoms, 192 k-points, spin-polarised): 61 s on 16 vCPUs (AMD EPYC).", "Together these used 27 vCPU-minutes."]}}